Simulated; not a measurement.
{"formula": "NaLiIrCl6", "space_group": "P-31c", "property": "magnetic ground state among collinear orders", "method": {"name": "r²SCAN", "program": "The DFT code, and the DFT code for spin–orbit coupling, in r²SCAN's locally collinear form", "known_error": "On oxides and halides that come out as metals without a U in our tests, it told rightly whether a magnet has a net moment or is an antiferromagnet in 25 of 44, and gave moments to 32 of 38 that have no magnetic order. Its competing phases and elements may have used any of our builds. Put on one zero, their energies agreed within 0.13 meV per atom in nine of ten, but about one magnetic run in fifty ended in another state."}, "notes": ["The moments are spins alone, and a site's is that within a sphere whose radius is about 0.4 of its atom's shortest bond. That holds only a third to three quarters of a 4d or 5d ion's spin.", "The values with spin–orbit coupling rest on a further run, with no atom moved and the spins started along c. All the others leave it out.", "The ground state's two gaps alone don't show whether spin–orbit coupling has inverted the bands.", "Without a U, r²SCAN can turn an insulating oxide or halide with moments into a metal.", "The magnetic orders were compared without spin–orbit coupling, which is strong on Ir, and can change which is lowest.", "r²SCAN can give a metal moments that are too large, or that the real one lacks, and can choose the wrong order."], "caution": "Some of these results are doubtful; see the notes after them.", "values": {"magnetic_order": "ferromagnetic", "kind_of_order_is_decided_in_this_method": false, "net_moment_μB_per_formula_unit": 1.0, "magnetisation_T": 0.057, "site_moments_μB": {"Ir": 0.51, "Cl": 0.05}, "spin_polarisation_at_fermi_level_percent": -100, "whole_band_gap_of_the_insulating_spin_eV": 2.68, "with_spin_orbit": {"sizes_of_spin_moments_μB": {"Ir": 0.07}, "net_spin_moment_μB_per_formula_unit": 0.13}, "without_it_on_the_same_k_points": {"sizes_of_spin_moments_μB": {"Ir": 0.52}, "net_spin_moment_μB_per_formula_unit": 1.0}, "list_of_orders": [{"order": "parallel spins", "energy_meV_per_magnetic_atom": 0}, {"order": "spins opposed in 2/3 of the Ir–Ir pairs at 6.33 Å and 1/3 at 6.94 Å", "energy_meV_per_magnetic_atom": 3.3}, {"order": "spins opposed in 2/3 of the Ir–Ir pairs at 6.33 Å and half at 6.94 Å", "energy_meV_per_magnetic_atom": 3.3}, {"order": "spins opposed in none of the Ir–Ir pairs at 6.33 Å and half at 6.94 Å", "energy_meV_per_magnetic_atom": 3.9}]}, "structure": {"cell": {"a": 6.333, "c": 11.803}, "sites": [["Na", "2b", 0, 0, 0], ["Li", "2c", "1/3", "2/3", 0.25], ["Ir", "2d", "2/3", "1/3", 0.25], ["Cl", "12i", 0.0249, 0.3719, 0.637]], "relaxed_in": "r²SCAN", "starting_structure": "a calculated one from the Alexandria database"}, "ground_state": {"method": "r²SCAN", "program": "The DFT code, and the DFT code for spin–orbit coupling, in r²SCAN's locally collinear form", "energy_above_hull_meV_per_atom": 15}, "notes_on_the_results": {"notes": ["By their coarse meshes of k-points, the list's energies can be several meV off.", "The polarisation is averaged over about 0.1 eV, and is negative since it favours the minority spin.", "The magnetic order is undecided, since the lowest states are too close to rank with confidence. One of them has opposed spins and no net moment, and the values are for another.", "This is the lowest state found from nine collinear starts. The list's distances and energies, per Ir, are from rougher runs with fewer k-points, on the structure relaxed from parallel spins. With the full k-points, and relaxed only where that promised a gain, the best other state lies 3.5 meV per Ir higher. The list leaves out further states, from +4.4 up.", "The Ir ions lie on a symmetry axis and, by a rough count from the net moment, may have their d level partly filled. Uniform strains that split it led to no clearly lower state, but no run started from a Jahn–Teller distortion that alternates from ion to ion. So r²SCAN could have missed a gap that needs such a distortion, or an order of the orbitals or charges.", "It is a half-metal, with its gap in the majority spin.", "The run with the coupling has a gap of 0.31 eV, and the ground state has none without it, where one under 0.05 eV counts as none.", "With spin–orbit coupling, Ir's spin density can point many ways within each atom, and r²SCAN has no unique form for that. The run with it takes the locally collinear form, which follows the spin's direction at each point. The gap and Ir's spin can depend strongly on that choice, and on the code. The projected form, which is the DFT code's default and takes only the spin along one axis, tends to give narrower gaps, and the multicollinear form wider ones. None is known to be the most accurate.", "The integral of the spin density's size, whatever its direction, is 1.07 μB per formula unit with the coupling and 1.07 without it."]}}